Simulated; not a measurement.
{"formula": "CeZnSn", "space_group": "P6_3/mmc", "property": "magnetic moments under pressure", "method": {"name": "r²SCAN, from cells of slightly less and more volume with the shape and atoms relaxed, at 0 K", "program": "dft", "known_error": "In our tests of r²SCAN on three strongly magnetic metals, the net moment's fall with pressure was within 12% of the measured one in two of them, but three times too small in YFe₂, and in 29 crystals whose d ln m/d ln V was 1 or more, another meta-GGA found no magnetic order in half, and typically differed by a factor of two in the rest."}, "notes": ["The values leave out spin–orbit coupling.", "The remaining notes are on the crystal's structure and ground state.", "r²SCAN leaves the 4f electron of trivalent Ce at the Fermi level, which can make an insulator a metal. A partly filled 4f shell has several states in r²SCAN, and a calculation can end in one that is up to 0.1 eV per atom above the lowest.", "r²SCAN can give a metal moments that are too large, or that the real one lacks, and can choose the wrong order."], "caution": "The crystal's structure or ground state is in some doubt; see the notes after the results.", "values": {"log_moment_slope_with_log_volume": 0.23, "hydrostatic_bulk_modulus_GPa": 60.1}, "structure": {"cell": {"a": 4.561, "c": 16.997}, "sites": [["Ce", "2a", 0, 0, 0], ["Ce", "2b", 0, 0, 0.25], ["Zn", "4f", "1/3", "2/3", 0.1582], ["Sn", "4f", "1/3", "2/3", 0.6173]], "relaxed_in": "r²SCAN", "starting_structure": "a calculated one from the Materials Project"}, "ground_state": {"method": "r²SCAN", "program": "dft", "energy_above_hull_meV_per_atom": 0, "magnetic_order": "antiferromagnetic", "kind_of_order_is_decided_in_this_method": false}, "notes_on_the_results": {"notes": ["With 2% less and more volume (steps of 0.02 in ln V), and the shape and atoms relaxed, in the same magnetic order, the pressure changes by +1.25 and −1.15 GPa, which is a bulk modulus of 60.1 GPa. Each 1% of volume changes a by 0.23% and c by 0.53%.", "The integral of the spin density's size, which is 0.39 μB per atom, changes by −0.47% when squeezed and by +0.46% when stretched, so d ln m/d ln V is 0.23.", "The remaining notes are on the crystal's structure and ground state.", "The magnetic order is undecided, since the lowest states are too close to rank with confidence.", "In its magnetic order, a distortion shifts atoms by up to 0.01 Å, which is averaged out in the structure that is given."]}, "run_times": {"this_property": ["r²SCAN relaxation in a fixed cell, 6 runs (24 atoms, 160 k-points, spin-polarised): from 21 min (3 steps) to 35 min (5 steps) on 16 vCPUs (AMD EPYC), summing to 2.7 h."]}}